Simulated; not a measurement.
{"formula": "KC6HO4Cl2·2H2O", "space_group": "P2_1/c", "property": "spin–orbit splittings at the band edges", "method": {"name": "r²SCAN with spin–orbit coupling", "program": "dft", "known_error": "In our tests on 11 semiconductors with no atom heavier than tellurium, r²SCAN's split-off energies were typically 5% under the measured ones (in Carrier and Wei, arXiv:cond-mat/0403409), while its gaps are usually too narrow, and its spin splittings have had only one test against measurement (Sakano et al., arXiv:1205.3005)."}, "notes": ["The bands, and so the gap, were made self-consistent with spin–orbit coupling, with no atom moved.", "The crystal has an inversion, which with time reversal keeps every level twofold, so no band's spins are split.", "Coordinates of k are in the reciprocal axes of the conventional cell.", "The remaining notes are on the crystal's structure and ground state.", "The gap in r²SCAN+rVV10 is typically 20 to 30% too narrow, by our tests."], "values": {"r²SCAN_gap_without_the_coupling_eV": 1.55, "r²SCAN_gap_with_the_coupling_eV": 1.55, "valence_top_at": "near k = (0.08, 0.33, −0.5)", "conduction_bottom_at": "near k = (0.42, 0, −0.5)", "valence_spin_splitting_meV": 0, "valence_spin_splitting_coefficient_α_eV_Å": 0, "conduction_spin_splitting_meV": 0, "conduction_spin_splitting_coefficient_α_eV_Å": 0}, "structure": {"cell": {"a": 9.828, "b": 15.208, "c": 6.166, "beta": 98.15}, "sites": [["K", "4e", 0.1845, 0.0579, 0.1559], ["H", "4e", 0.2103, 0.2114, 0.8088], ["H", "4e", 0.3341, 0.1108, 0.6603], ["H", "4e", 0.3629, 0.2109, 0.9253], ["H", "4e", 0.3755, 0.0228, 0.5508], ["H", "4e", 0.4985, 0.6555, 0.9578], ["C", "4e", 0.0503, 0.7347, 0.3473], ["C", "4e", 0.1059, 0.6798, 0.8677], ["C", "4e", 0.1517, 0.6573, 0.3782], ["C", "4e", 0.2481, 0.6614, 0.8993], ["C", "4e", 0.2968, 0.6769, 0.4084], ["C", "4e", 0.3441, 0.7385, 0.9218], ["O", "4e", 0.0741, 0.217, 0.191], ["O", "4e", 0.1058, 0.5822, 0.3771], ["O", "4e", 0.2872, 0.173, 0.8674], ["O", "4e", 0.3011, 0.5869, 0.9078], ["O", "4e", 0.3722, 0.0861, 0.5331], ["O", "4e", 0.4757, 0.7206, 0.9547], ["Cl", "4e", 0.0049, 0.0917, 0.6523], ["Cl", "4e", 0.4106, 0.5901, 0.4325]], "relaxed_in": "r²SCAN+rVV10", "starting_structure": "a measured one from the Crystallography Open Database"}, "ground_state": {"method": "r²SCAN+rVV10", "program": "dft", "energy_above_hull_meV_per_atom": 228, "magnetic_order": "none"}, "notes_on_the_results": {"notes": ["Without the coupling, neither edge is a threefold level that lies clear of the other bands, so no split-off energy is given.", "The remaining notes are on the crystal's structure and ground state.", "Its volume ends 7% smaller than in the measured structure from which it began. The calculation leaves out thermal and zero-point expansion."]}, "run_times": {"this_property": ["r²SCAN single point, 2 runs (80 atoms): 10 s (12 k-points) and 24 s (48 k-points) on 16 vCPUs (AMD EPYC).", "r²SCAN single point with band energies, 2 runs (80 atoms, 12 k-points): 18 s (bands at 22 k-points) and 39 s (bands at 46 k-points) on 16 vCPUs (AMD EPYC).", "r²SCAN+SOC single point with band energies (80 atoms, 12 k-points, with a search for the band edges over many further k-points): 3.2 min on 16 vCPUs (AMD EPYC).", "Together these used 75 vCPU-minutes."]}}